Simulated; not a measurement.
{"formula": "DyGa2", "space_group": "P6/mmm", "property": "Bader charges", "method": {"name": "r²SCAN, with Bader's analysis of the density", "program": "our DFT code", "known_error": "In our tests on ten compounds of lanthanides with 4f in the core, our DFT code's charge on the lanthanide was 0.03 to 0.08 e higher than VASP's, and no other element's differed by more."}, "notes": ["A Bader charge is not an oxidation state: in a salt it's usually smaller, and in an alloy it also counts how the atoms share the space.", "Our own script averages the atoms' charges, and gives any maximum of the density on a bond between two like atoms of a non-metal or metalloid to those atoms.", "Electrons between the atoms, as in an electride, count as an atom's unless the density has a maximum there.", "The remaining notes are on the crystal's structure and ground state.", "Dy is calculated as trivalent, with its 4f electrons held in the core, so their moment and levels are left out. Its PAW file is pslibrary's, regenerated with an added f projector that was set by agreement with VASP."], "caution": "The crystal's structure or ground state is in some doubt; see the notes after the results.", "structure": {"cell": {"a": 4.169, "c": 4.105}, "sites": [["Dy", "1a", 0, 0, 0], ["Ga", "2d", "1/3", "2/3", 0.5]], "relaxed_in": "r²SCAN", "starting_structure": "a measured one from the Crystallography Open Database"}, "values": {"mean_charges_e": {"Dy": 1.54, "Ga": -0.77}, "mean_basin_volumes_Å3": {"Dy": 18.1, "Ga": 21.8}}, "ground_state": {"method": "r²SCAN", "program": "our DFT code", "energy_above_hull_meV_per_atom": 0, "magnetic_order_without_4f_moments": "none"}, "notes_on_the_results": {"notes": ["The remaining notes are on the crystal's structure and ground state.", "Learned potentials relaxed some other structures of this formula and put them higher, and DFT didn't calculate them, so one may still be lower."]}, "run_times": {"this_property": ["Our DFT code, r²SCAN single point with Bader charges (3 atoms, 16×16×16 k-mesh): 12 s on 4 vCPUs (AMD EPYC)."]}}